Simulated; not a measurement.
{"formula": "Hf3V2Ga6", "space_group": "Pmmn", "property": "altermagnetism and spin splitting", "method": {"name": "r²SCAN", "program": "The DFT code and BoltzTraP2 26.3.1", "known_error": "Its classing of a given order agreed with a second analysis for all 137 antiferromagnets in our tests, and r²SCAN overstated the largest splitting by 40% in the one metal that we set against photoemission (Yang et al., arXiv:2405.12575)."}, "notes": ["A mean splitting is over a k-mesh with points where symmetry allows no splitting, which in our tests made it typically 5% too low, and can hide most of a small one."], "caution": "The crystal's structure or ground state is in some doubt; see the notes after the results.", "structure": {"origin_choice": 2, "cell": {"a": 5.391, "b": 8.807, "c": 7.739}, "sites": [["Hf", "2a", 0.25, 0.25, 0.224], ["Hf", "4e", 0.25, 0.5295, 0.6492], ["V", "4c", 0, 0, 0], ["Ga", "2a", 0.25, 0.25, 0.8675], ["Ga", "2b", 0.25, 0.75, 0.9286], ["Ga", "4e", 0.25, 0.559, 0.275], ["Ga", "4f", 0.0098, 0.25, 0.544]], "relaxed_in": "r²SCAN", "starting_structure": "a calculated one from the Materials Project"}, "values": {"is_altermagnet": true, "largest_spin_moment_within_a_sphere_μB": 1.54, "wave_type": "d", "mean_splitting_in_the_top_1_eV_of_filled_states_eV": 0.041, "mean_splitting_in_the_bottom_1_eV_of_empty_states_eV": 0.072, "largest_splitting_in_those_filled_states_eV": 0.288, "largest_spin_polarisation_of_a_current_percent": 10, "is_clearly_below_other_sorts_of_order": null, "best_other_order_less_best_altermagnet_meV_per_magnetic_atom": 18}, "ground_state": {"method": "r²SCAN", "program": "dft", "energy_above_hull_meV_per_atom": 6, "magnetic_order": "antiferromagnetic"}, "notes_on_the_results": {"notes": ["In the calculated order, spins are opposed in all of the V–V pairs at 2.70 Å. The real crystal's pattern can be another.", "It is an altermagnet, of d-wave type. No translation or inversion takes one spin's atoms to the other's, but a twofold rotation does. So the two spins' bands are split, with a sign that changes across two surfaces through Γ. Of the orders that were searched, the best that isn't an altermagnet lies 25 meV per V higher. That compares the best order of each sort on the structure and k-points of the search's rougher runs, and so leaves out what each gains by relaxing. The two oppose about the same shares of the near pairs of spins, so a list of orders by those shares may show them as one. An order that alternates from cell to cell is no altermagnet. For each of the 7 distinct ways to double the cell, the one that is most like this order was also run, with no atom moved from this order's own relaxed structure. The lowest of those, which alternates across the (010) planes, lies 18 meV per V higher. The energy that is given for the best other order counts the lowest of the doubled cells too.", "The splittings leave out spin–orbit coupling, and are between each band and the same band of the other spin at its k-point. The largest splitting found in the top 1 eV of the filled states is 0.29 eV, between −0.38 and −0.09 eV from the Fermi level, at a point near k = (0.4, 0, 0.14). Bands are paired in order of energy, which understates a splitting where they cross. By BoltzTraP2, at 300 K and with one relaxation time for both spins, a current is polarised by up to 10%, one way along [3 0 1] and the other way along [3 0 −1]. Here k is in the reciprocal axes of the conventional cell.", "The remaining notes are on the crystal's structure and ground state.", "Only some starts reach its moments, and DFT often gives such a metal moments that the real one lacks, so this one's may not be real."]}, "run_times": {"this_property": ["BoltzTraP2, band interpolation and Boltzmann transport for one spin (22 atoms, 10 bands, 178 irreducible k-points): 3 s on 16 vCPUs (AMD EPYC).", "r²SCAN single point, 8 runs (spin-polarised): from 55 s (22 atoms, 128 k-points) to 3.9 min (44 atoms, 64 k-points) on 16 vCPUs (AMD EPYC), summing to 19 min.", "Together these used 5.1 vCPU-hours."]}}